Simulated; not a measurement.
{"formula": "RbRa2BiO5", "space_group": "Immm", "property": "relaxed structure and formation energy", "method": {"name": "r²SCAN", "program": "dft", "known_error": "On oxides and halides in our tests, it missed measured formation enthalpies by 0.07 eV per atom and volumes by 1% on average."}, "notes": ["A learned potential took the relaxation's first steps, and DFT finished it. No distortion of lower symmetry was looked for, except any that an order of spins or orbitals brings, so the crystal may be unstable against one.", "The values with spin–orbit coupling rest on a further run, with no atom moved. All the others leave it out. In our tests on four compounds of Pb, formation energies lay 0.12 eV per atom below measured enthalpies on average without the coupling, and 0.03 below with it.", "The hull is built from a list of measured and predicted phases of these elements, in the same method. Most of those were relaxed by a learned potential and then loosely by DFT, which in a few left the potential's cell as it was.", "Without spin–orbit coupling, which lowers free atoms of Tl, Pb, Bi and Po, the cohesive energy is too high.", "A label such as O1 counts that element's sites, in the structure's order.", "The formation energy is relative to bcc Rb, bcc Ra, rhombohedral Bi and O₂ molecules.", "Our list of phases has no other structure of this formula, so none was compared.", "Nearly all the compounds of Ra from which the hull is built are copies of like elements' compounds, so a missing competing phase is likelier than usual.", "Radium has no stable isotope, so this crystal is radioactive.", "The gap in r²SCAN is typically 20 to 30% too narrow, by our tests."], "structure": {"cell": {"a": 4.338, "b": 6.681, "c": 12.476}, "sites": [["Rb", "2a", 0, 0, 0], ["Ra", "4j", 0.5, 0, 0.2758], ["Bi", "2c", 0.5, 0.5, 0], ["O", "2d", 0.5, 0, 0.5], ["O", "8l", 0, 0.2147, 0.375]], "relaxed_in": "r²SCAN", "before_relaxation": {"source": "a guess, made by putting other elements into another crystal's structure, with its cell estimated from like compounds, by learned potentials and a fit to DFT's volumes", "space_group": "Immm", "cell": {"a": 4.408, "b": 6.644, "c": 12.357}, "sites": [["Rb", "2a", 0, 0, 0], ["Ra", "4j", 0.5, 0, 0.2794], ["Bi", "2c", 0.5, 0.5, 0], ["O", "2d", 0.5, 0, 0.5], ["O", "8l", 0, 0.2149, 0.37]]}}, "values": {"formation_energy_eV_per_atom": -1.957, "energy_above_hull_meV_per_atom": 0, "cohesive_energy_eV_per_atom": 4.2, "band_gap_eV": 1.77, "gap_is_direct": false, "least_direct_gap_eV": 1.81, "density_g_per_cm3": 7.59, "volume_Å3_per_atom": 20.09, "magnetic_order": "none", "formation_energy_with_spin_orbit_eV_per_atom": -1.908, "band_gap_with_spin_orbit_eV": 1.77, "least_direct_gap_with_spin_orbit_eV": 1.81, "dimensions_of_bonding": 3, "is_polar": false, "nearest_neighbours_Å": {"Bi–O": 2.12, "Ra–O": 2.68, "Rb–O": 3.28}, "neighbours": {"Rb": "10 O (8 at 3.28 and 2 at 3.34 Å)", "Ra": "7 O (2 at 2.68, 1 at 2.80 and 4 at 2.88 Å)", "Bi": "6 O (4 at 2.12 and 2 at 2.17 Å) [BiO₆ octahedron, angles 85 to 95°]", "O1": "2 Bi at 2.17 Å (180° apart), 2 Ra at 2.80 Å and 2 Rb at 3.34 Å", "O2": "1 Bi at 2.12 Å, 3 Ra (1 at 2.68 and 2 at 2.88 Å) and 2 Rb at 3.28 Å"}, "shortest_distances_of_other_pairs_Å": {"Ra–Bi": 3.54, "Rb–Bi": 3.98}, "lowest_mixture_of_other_formulas": [{"formula": "Ra2BiO4", "space_group": "I4/mmm", "share_of_atoms": 0.518, "formation_energy_eV_per_atom": -2.136, "structure_is_by_analogy": true}, {"formula": "Rb3BiO4", "space_group": "P-1", "share_of_atoms": 0.296, "formation_energy_eV_per_atom": -1.397, "structure_is_by_analogy": true}, {"formula": "RaO2", "space_group": "I4/mmm", "share_of_atoms": 0.111, "formation_energy_eV_per_atom": -1.966, "structure_is_by_analogy": true}, {"formula": "RaO", "space_group": "Fm-3m", "share_of_atoms": 0.074, "formation_energy_eV_per_atom": -2.527, "structure_is_by_analogy": true}], "energy_above_that_mixture_meV_per_atom": -30}, "notes_on_the_results": {"notes": ["Through its 7 O, Ra shares faces with 2 Bi, edges with 6 Ra, and corners with 1 Ra and 2 Bi. Through its 6 O, Bi shares faces with 4 Ra, and corners with 4 Ra and 2 Bi (Bi–O–Bi 180°). That count leaves out Rb.", "The relaxed crystal is itself among the listed phases, one built by analogy with a form of RbBa₂BiO₅.", "No moments survive from a start with parallel spins.", "The band gap is indirect, from the zone-boundary point k = (0.5, 0, 0.5) to Γ. The least direct gap lies at Γ. Here k is in the reciprocal axes of the conventional cell."]}, "run_times": {"relaxation_and_ground_state": ["The learned potential PET-MAD, first guess at the structure, which DFT may not use (9 atoms): 17 s on 4 vCPUs (AMD EPYC).", "r²SCAN single point, 3 runs (9 atoms): from 3 s (45 k-points) to 20 s (48 k-points, spin-polarised) on 4 vCPUs, summing to 38 s.", "r²SCAN relaxation (9 atoms, 48 k-points, 8 steps): 26 s on 4 vCPUs (AMD EPYC).", "r²SCAN single point with band energies, 2 runs (9 atoms, 48 k-points): 12 s (bands at 9 k-points) and 13 s (bands at 75 k-points) on 4 vCPUs.", "r²SCAN+SOC single point with band energies (9 atoms, 45 k-points, bands at 10 k-points): 69 s on 4 vCPUs (Intel Xeon).", "Together these used 12 vCPU-minutes."]}}